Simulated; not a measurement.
{"formula": "SrHfVO5", "space_group": "C2/c", "property": "surface energy and band edges", "of": {"face": "(0 1 1)", "termination": "2 O, with O at 0.21 Å beneath it as cut"}, "method": {"name": "r²SCAN+U (U = 1 eV on V) on a slab", "program": "dft"}, "notes": ["In the slab, the orbitals that have a U started from the crystal's own filling. The free atoms were slightly shaken. The outer ions' other fillings weren't searched, and one may lie lower.", "The slab is bare and stoichiometric. A learned potential (PET-OMat) chose its cut and starting positions, from which r²SCAN+U relaxed it.", "The values leave out spin–orbit coupling.", "The remaining notes are on the crystal's structure and ground state.", "r²SCAN+U can choose the wrong magnetic order, or give one to a crystal that really has none.", "A U can give moments to a compound with one d electron that really has none, as it does the metal SrVO₃, and VO₂, whose ions really pair."], "caution": "Some of these results are doubtful; see the notes after them.", "values": {"surface_energy_J_per_m2": null, "ionisation_energy_eV": null, "electron_affinity_eV": null}, "structure": {"cell": {"a": 6.863, "b": 9.468, "c": 7.537, "beta": 112.28}, "sites": [["Sr", "4e", 0, 0.3279, 0.25], ["Hf", "4a", 0, 0, 0], ["V", "4e", 0, 0.6792, 0.25], ["O", "4e", 0, 0.0733, 0.25], ["O", "8f", 0.0953, 0.2053, 0.61], ["O", "8f", 0.1785, 0.4412, 0.915]], "relaxed_in": "r²SCAN+U (U = 1 eV on V)", "starting_structure": "a calculated one from the Alexandria database", "slab": {"atoms": 64, "thickness_A": 11.2, "surface_cell": {"a": 6.86, "b": 12.1, "gamma": 103.7}}}, "ground_state": {"method": "r²SCAN+U", "program": "dft", "energy_above_hull_meV_per_atom": 66, "magnetic_order": "ferromagnetic", "kind_of_order_is_decided_in_this_method": false}, "notes_on_the_results": {"notes": ["The slab, or the cell that it's set against, may not have kept the crystal's state of spins and orbitals. So its figures are unreliable, and none is given as a value.", "The cut breaks 7.4 Sr–O (2.58 to 2.79 Å), 5.0 Hf–O (2.01 to 2.12 Å) and 2.5 V–O (1.79 Å) bonds per nm², besides 2.5 Sr–O (3.37 Å) contacts, for the two new faces together.", "The remaining notes are on the crystal's structure and ground state.", "The magnetic order is undecided, since the lowest states are too close to rank with confidence.", "The gap depends on the order: in r²SCAN+U and on the same k-points, another state, with opposed spins and no net moment, has a gap that is 0.31 eV wider."], "on_the_method": {"known_error": "None applies, since it gives no value."}}, "run_times": {"this_property": ["The learned potential PET-OMat, first guess at the structure, which DFT may not use (16 atoms): 15 s on 4 vCPUs (AMD EPYC).", "The learned potential PET-OMat, screening and relaxations of candidate slabs, 3 runs (at most 96 atoms): from 1.7 min (1 face) to 15 min (13 faces) on 16 vCPUs, summing to 19 min.", "r²SCAN+U relaxation in a fixed cell, 7 runs (spin-polarised): from 48 s (16 atoms, 140 k-points, 7 steps) to 13 min (96 atoms, 9 k-points, cell with vacuum, 7 steps) on 16 vCPUs, summing to 42 min.", "r²SCAN+U single point, 8 runs (spin-polarised): from 13 s (16 atoms, 140 k-points) to 4.7 min (64 atoms, 12 k-points, cell with vacuum) on 16 vCPUs, summing to 16 min.", "r²SCAN+U single point with band energies, 2 runs (spin-polarised): 14 s (16 atoms, 100 k-points, bands at 1 k-point) and 8.3 min (96 atoms, 12 k-points, bands at 17 k-points, cell with vacuum) on 16 vCPUs (Intel Xeon).", "r²SCAN+U single point with band energies (16 atoms, 30 k-points, bands at 1 k-point, spin-polarised): 19 s on 4 vCPUs (Intel Xeon).", "HSE06 single point with band energies (16 atoms, 30 k-points, bands at 2 k-points, spin-polarised): 78 s on 16 vCPUs (Intel Xeon).", "HSE06 single point (64 atoms, 6 k-points, spin-polarised, cell with vacuum): 2.2 h on 32 vCPUs (Intel Xeon).", "Together these used 92 vCPU-hours.", "These runs were for 3 cuts of its faces together."]}}